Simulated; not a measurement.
{"material": "amorphous Sc₀.₉Sr₀.₁O₁.₄₅ on GaN", "family": "amorphous insulators on GaN and silicon carbide", "design": {"channel": "GaN", "host": "Sc", "guest": "Sr", "share": 0.1, "nitrogen": 0}, "what": "one cell of amorphous Sc₀.₉Sr₀.₁O₁.₄₅", "formula": "Sc38Sr4O61", "method": "Quenched from the melt with the learned potential PET-MAD, which also gave the vibrations, and relaxed with its cell in r²SCAN (our DFT code). The gap with vibrations is from one snapshot, so its difference from the gap at rest is noisy. A gap is at Γ. It passes over one filled level for every 20 anions, and up to as many empty ones that are spread over fewer than ten atoms. Our DFT code is version 0.2.0, and VASP is version 6.6.1, in our patched build r10. PET-MAD gives forces in two ways, as the gradient of its energy and by a quicker direct prediction, which needn't agree with it. This cell was quenched with the gradient, and the glasses in the method's own check against measurements with the direct forces. The optical permittivity is from r²SCAN in VASP.", "check_against_measurements": {"summary": "Barriers for holes were compared with 18 photoemission values from three groups, mostly of simple oxides on GaN. A change of insulator within one group's values was 0.63 eV off, against 1.03 eV for predicting no change, but among the metal oxides alone it was hardly better than predicting no change. Barriers for electrons failed the same check (1.6 eV off, no better than no change), and oxynitrides, the interface's own dipole and the other properties are unchecked.", "properties": {"barrier for holes": {"bar": "missed, with an error in a change of 0.63 eV, where 0.5 was allowed and predicting no change gives 1.03", "least_change_taken_as_resolved": "0.65 eV"}}, "failed": {"barrier for electrons": "an error in a change of 1.63 eV, against a bar of 0.50 and 1.60 for predicting no change"}}, "known_limit": "Against 12 measured cases on GaN and SiC, ten of this method's conduction edges were within about 0.8 eV, as often high as low. MgO's was about 3 eV too low, and that of an oxide of Al and Ti 1.5 eV too high. So a change in the barrier for electrons between insulators was no better than predicting none.", "caveats": ["By our own rule, a cell is partly crystallised if its cations' strongest Bragg peak is over half a perfect crystal's. Glassy ones have 0.15 to 0.4 of it, and some lie between.", "The hybrid's gaps of these glasses can miss those of real films by about 2 eV either way. Silica's is 9.9 eV against a measured 8.9 (Afanas'ev and Stesmans, 2000), and MgO's barriers on GaN are 2.3 eV for holes and 0.1 for electrons, against a measured 1.2 and 2.8 (Supardan and colleagues, 2019)."], "quench_ps": 13.8, "partly_crystallised": false, "density_g_cm3": 3.812, "optical_permittivity_zz": 4.116, "gap_ev": {"r2scan": 4.299, "hse06": 5.506, "dielectric_dependent_pbe0": 6.197, "dielectric_dependent_pbe0_with_vibrations": 5.961}, "cations": {"Sc": {"anions_around": 5.763, "median_bond_angstrom": 2.1}, "Sr": {"anions_around": 7.75, "median_bond_angstrom": 2.56}}, "largest_force_left_ev_angstrom": 0.023, "structure_from_learned_potential": {"lattice_angstrom": [[10.931, 0.0, 0.0], [0.0, 10.931, 0.0], [0.0, 0.0, 10.931]], "sites_fractional": [["O", 0.791, 0.508, 0.0876], ["Sc", 0.5898, 0.606, 0.315], ["Sc", 0.6553, 0.3284, 0.7961], ["Sc", 0.1341, 0.5311, 0.0826], ["O", 0.7777, 0.6843, 0.9056], ["O", 0.2376, 0.8218, 0.2703], ["Sr", 0.0625, 0.4766, 0.3676], ["Sc", 0.371, 0.5368, 0.9137], ["Sc", 0.8042, 0.8264, 0.7626], ["Sc", 0.8369, 0.1222, 0.8695], ["O", 0.6741, 0.9929, 0.1698], ["O", 0.2994, 0.4319, 0.7835], ["Sc", 0.4497, 0.7919, 0.7888], ["Sc", 0.2966, 0.0127, 0.6888], ["O", 0.6661, 0.4464, 0.3895], ["O", 0.6714, 0.7143, 0.1707], ["O", 0.2636, 0.6491, 0.0272], ["O", 0.8789, 0.8966, 0.6078], ["Sc", 0.282, 0.2248, 0.409], ["O", 0.7789, 0.4555, 0.7502], ["Sc", 0.1462, 0.3301, 0.8575], ["Sc", 0.086, 0.2205, 0.152], ["O", 0.0461, 0.4267, 0.7349], ["O", 0.0614, 0.0485, 0.2327], ["O", 0.6243, 0.8726, 0.7193], ["Sc", 0.9926, 0.2855, 0.6158], ["O", 0.8922, 0.8572, 0.1431], ["Sc", 0.5957, 0.863, 0.0663], ["O", 0.1726, 0.6987, 0.5063], ["Sc", 0.7943, 0.2829, 0.3547], ["O", 0.6405, 0.9366, 0.468], ["O", 0.6618, 0.2019, 0.4605], ["Sc", 0.0338, 0.0591, 0.4208], ["O", 0.4313, 0.8631, 0.1401], ["O", 0.2854, 0.4005, 0.0187], ["O", 0.5101, 0.2123, 0.8658], ["O", 0.534, 0.7145, 0.936], ["Sc", 0.2881, 0.9821, 0.1751], ["O", 0.0176, 0.6393, 0.1925], ["Sr", 0.7962, 0.8238, 0.3547], ["O", 0.4874, 0.54, 0.1609], ["Sc", 0.3562, 0.3938, 0.1923], ["Sc", 0.0152, 0.0013, 0.6965], ["O", 0.021, 0.8681, 0.3964], ["Sr", 0.3178, 0.5714, 0.6041], ["O", 0.2099, 0.296, 0.2569], ["Sc", 0.5501, 0.7924, 0.5352], ["O", 0.7456, 0.2643, 0.9464], ["O", 0.5635, 0.4775, 0.8953], ["Sc", 0.0035, 0.749, 0.5522], ["O", 0.8489, 0.0782, 0.3632], ["O", 0.4391, 0.1178, 0.6335], ["Sc", 0.7586, 0.0619, 0.5406], ["O", 0.1574, 0.9416, 0.8125], ["O", 0.3017, 0.6863, 0.8014], ["O", 0.9199, 0.6264, 0.451], ["O", 0.3783, 0.8604, 0.6], ["O", 0.2486, 0.5353, 0.2414], ["O", 0.7219, 0.1464, 0.7173], ["Sc", 0.569, 0.0493, 0.7669], ["O", 0.6749, 0.6783, 0.4562], ["O", 0.1394, 0.8679, 0.0484], ["O", 0.9462, 0.3161, 0.2436], ["O", 0.6657, 0.015, 0.9336], ["O", 0.5181, 0.6578, 0.6708], ["Sc", 0.8535, 0.0422, 0.1816], ["Sc", 0.5403, 0.3374, 0.4735], ["Sc", 0.0601, 0.8226, 0.2186], ["Sc", 0.8543, 0.3381, 0.0797], ["O", 0.409, 0.9722, 0.8444], ["O", 0.114, 0.2366, 0.4839], ["Sc", 0.7853, 0.538, 0.5261], ["Sc", 0.8783, 0.6758, 0.0704], ["O", 0.3494, 0.3507, 0.5308], ["Sc", 0.3925, 0.2898, 0.7012], ["O", 0.7275, 0.2315, 0.1838], ["Sc", 0.9341, 0.569, 0.7925], ["O", 0.2031, 0.1147, 0.0406], ["O", 0.0265, 0.7237, 0.7391], ["Sc", 0.3492, 0.6927, 0.2005], ["Sr", 0.5347, 0.07, 0.3242], ["O", 0.9333, 0.1178, 0.574], ["Sc", 0.6255, 0.5777, 0.0411], ["O", 0.8848, 0.3766, 0.4976], ["O", 0.554, 0.3786, 0.653], ["O", 0.9326, 0.1309, 0.0398], ["O", 0.0429, 0.3635, 0.0185], ["O", 0.4456, 0.1142, 0.1025], ["O", 0.2577, 0.1883, 0.7912], ["Sc", 0.1533, 0.7527, 0.8857], ["O", 0.0051, 0.1768, 0.7936], ["O", 0.9131, 0.9518, 0.8522], ["O", 0.0227, 0.6204, 0.9531], ["Sc", 0.0697, 0.0087, 0.964], ["Sc", 0.25, 0.853, 0.4555], ["Sc", 0.654, 0.5991, 0.7768], ["O", 0.3075, 0.0425, 0.3514], ["O", 0.1538, 0.9822, 0.5652], ["O", 0.445, 0.7003, 0.3781], ["Sc", 0.6194, 0.1531, 0.0498], ["O", 0.8021, 0.663, 0.6706], ["O", 0.4459, 0.2877, 0.3205], ["Sc", 0.3595, 0.1297, 0.9404]]}, "structure_after_r2scan": {"lattice_angstrom": [[11.085, 0.281, -0.131], [0.281, 10.703, -0.157], [-0.131, -0.157, 11.152]], "sites_fractional": [["O", 0.7858, 0.5346, 0.086], ["Sc", 0.5694, 0.6144, 0.3223], ["Sc", 0.6433, 0.3366, 0.8065], ["Sc", 0.1322, 0.5141, 0.075], ["O", 0.8045, 0.7021, 0.8918], ["O", 0.2406, 0.8227, 0.2526], ["Sr", 0.0611, 0.4864, 0.3661], ["Sc", 0.3636, 0.515, 0.9187], ["Sc", 0.82, 0.825, 0.7516], ["Sc", 0.8508, 0.14, 0.8641], ["O", 0.6746, 0.013, 0.1703], ["O", 0.2905, 0.4256, 0.7823], ["Sc", 0.45, 0.785, 0.7986], ["Sc", 0.2973, 0.0051, 0.6907], ["O", 0.6572, 0.4521, 0.3955], ["O", 0.6206, 0.7328, 0.1881], ["O", 0.2625, 0.635, 0.035], ["O", 0.8847, 0.8973, 0.5993], ["Sc", 0.2884, 0.2166, 0.4187], ["O", 0.7788, 0.4532, 0.7866], ["Sc", 0.1484, 0.3188, 0.8578], ["Sc", 0.0806, 0.2162, 0.1482], ["O", 0.0465, 0.4168, 0.7304], ["O", 0.0702, 0.0373, 0.2304], ["O", 0.6371, 0.8721, 0.7225], ["Sc", 0.0004, 0.289, 0.6039], ["O", 0.8797, 0.8525, 0.1508], ["Sc", 0.5822, 0.8888, 0.0638], ["O", 0.1811, 0.6867, 0.4905], ["Sc", 0.7966, 0.2857, 0.3558], ["O", 0.6455, 0.946, 0.4782], ["O", 0.6692, 0.208, 0.4613], ["Sc", 0.0352, 0.0528, 0.4192], ["O", 0.4211, 0.9664, 0.1074], ["O", 0.2701, 0.3823, 0.009], ["O", 0.505, 0.2179, 0.8544], ["O", 0.5577, 0.7335, 0.9428], ["Sc", 0.2682, 0.0056, 0.1994], ["O", 0.0256, 0.6358, 0.1823], ["Sr", 0.7911, 0.8225, 0.3505], ["O", 0.4772, 0.528, 0.1679], ["Sc", 0.3666, 0.3493, 0.1841], ["Sc", 0.0195, 0.9981, 0.6918], ["O", 0.015, 0.8648, 0.3847], ["Sr", 0.3313, 0.571, 0.613], ["O", 0.2345, 0.2328, 0.2423], ["Sc", 0.566, 0.806, 0.5618], ["O", 0.745, 0.2706, 0.9533], ["O", 0.5553, 0.4892, 0.9055], ["Sc", 0.0187, 0.756, 0.5388], ["O", 0.8557, 0.086, 0.3579], ["O", 0.4342, 0.1059, 0.6325], ["Sc", 0.7629, 0.0691, 0.5475], ["O", 0.16, 0.9285, 0.8069], ["O", 0.3116, 0.6786, 0.8147], ["O", 0.9157, 0.639, 0.447], ["O", 0.3838, 0.8469, 0.6052], ["O", 0.2387, 0.498, 0.2369], ["O", 0.7235, 0.1443, 0.7235], ["Sc", 0.5706, 0.0507, 0.772], ["O", 0.6646, 0.6905, 0.4529], ["O", 0.0915, 0.8435, 0.0253], ["O", 0.952, 0.3225, 0.2436], ["O", 0.6411, 0.0188, 0.943], ["O", 0.5316, 0.6582, 0.6818], ["Sc", 0.8534, 0.0432, 0.1791], ["Sc", 0.5409, 0.3427, 0.4816], ["Sc", 0.0586, 0.8233, 0.2116], ["Sc", 0.8522, 0.3546, 0.084], ["O", 0.4139, 0.9691, 0.8384], ["O", 0.1156, 0.2313, 0.4733], ["Sc", 0.7824, 0.5518, 0.5139], ["Sc", 0.894, 0.6832, 0.0513], ["O", 0.3461, 0.3493, 0.5367], ["Sc", 0.3908, 0.28, 0.7045], ["O", 0.7375, 0.2516, 0.1854], ["Sc", 0.9343, 0.5605, 0.7841], ["O", 0.2032, 0.1029, 0.0354], ["O", 0.022, 0.7196, 0.7278], ["Sc", 0.3238, 0.6509, 0.2095], ["Sr", 0.5387, 0.0683, 0.3278], ["O", 0.9379, 0.1213, 0.5727], ["Sc", 0.609, 0.5903, 0.0593], ["O", 0.8872, 0.385, 0.4951], ["O", 0.546, 0.3758, 0.6597], ["O", 0.9344, 0.1244, 0.0401], ["O", 0.0338, 0.3542, 0.0198], ["O", 0.4594, 0.214, 0.0913], ["O", 0.2636, 0.1765, 0.7981], ["Sc", 0.1464, 0.7402, 0.8759], ["O", 0.0144, 0.1733, 0.7962], ["O", 0.9131, 0.9607, 0.8399], ["O", 0.0309, 0.601, 0.9388], ["Sc", 0.0721, 0.0048, 0.9517], ["Sc", 0.2761, 0.8346, 0.446], ["Sc", 0.6666, 0.6097, 0.7973], ["O", 0.32, 0.0257, 0.3746], ["O", 0.1516, 0.9638, 0.5626], ["O", 0.4166, 0.6941, 0.3813], ["Sc", 0.6289, 0.1732, 0.0541], ["O", 0.795, 0.6499, 0.6679], ["O", 0.4454, 0.2806, 0.3375], ["Sc", 0.3683, 0.1196, 0.9564]]}, "run_times": ["r²SCAN and HSE06 on the channel's crystal in our DFT code (4 atoms): 11 s on 16 vCPUs (Intel Xeon).", "melt and quench of the insulator on the channel with PET-MAD, 10 runs (292 atoms): 839 to 3,001 s each on 16 vCPUs (AMD EPYC, Intel Xeon).", "r²SCAN relaxation of the stack in our DFT code, 10 runs (382 atoms): 381 to 1,283 s each on 16 vCPUs (AMD EPYC, Intel Xeon).", "melt, quench and vibrations of the glass with PET-MAD, on its energy's gradient, 6 runs (103 atoms): 3,755 to 3,875 s each on 4 vCPUs (AMD EPYC).", "r²SCAN relaxation of the glass in our DFT code, 6 runs (103 atoms): 94 to 370 s each on 16 vCPUs (AMD EPYC, Intel Xeon).", "levels of the glass in our DFT code, once with HSE06 and twice with dielectric-dependent PBE0, 6 runs (103 atoms): 201 to 324 s each on 16 vCPUs (AMD EPYC)."]}